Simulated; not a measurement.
{"formula": "Cs2Tl3OsO6", "space_group": "C2/m", "property": "Bader charges", "method": {"name": "r²SCAN, with Bader's analysis of the density", "program": "our DFT code", "known_error": "In our tests on over 100 crystals, our DFT code's and VASP's mean charges of an element differed by 0.01 e in the median, and by about 0.3 e at most, in perchlorates, where our DFT code's match a calculation with all the electrons."}, "notes": ["Sites are numbered by element in the order of the structure's list, and are given only where an element's atoms differ by 0.05 e or more.", "A Bader charge is not an oxidation state: in a salt it's usually smaller, and in an alloy it also counts how the atoms share the space.", "Our own script averages the atoms' charges, and gives any maximum of the density on a bond between two like atoms of a non-metal or metalloid to those atoms.", "Electrons between the atoms, as in an electride, count as an atom's unless the density has a maximum there.", "The values leave out spin–orbit coupling.", "The remaining notes are on the crystal's structure and ground state.", "Without a U, r²SCAN can turn an insulating oxide or halide with moments into a metal.", "The magnetic orders were compared without spin–orbit coupling, which is strong on Os, and can change which is lowest.", "r²SCAN can give a metal moments that are too large, or that the real one lacks, and can choose the wrong order."], "caution": "The crystal's structure or ground state is in some doubt; see the notes after the results.", "values": {"mean_charges_e": {"Cs": 0.83, "Tl": 0.73, "Os": 2.64, "O": -1.08}, "charges_of_unlike_sites_e": {"Tl1": 0.78, "Tl2": 0.7, "O1": -1.12, "O2": -1.06}, "mean_basin_volumes_Å3": {"Cs": 32.1, "Tl": 29.2, "Os": 9.8, "O": 14.0}}, "structure": {"cell": {"a": 6.751, "b": 12.767, "c": 6.058, "beta": 109.65}, "sites": [["Cs", "4g", 0, 0.1778, 0], ["Tl", "2c", 0, 0, 0.5], ["Tl", "4h", 0, 0.3626, 0.5], ["Os", "2b", 0, 0.5, 0], ["O", "4i", 0.3399, 0, 0.221], ["O", "8j", 0.1764, 0.3968, 0.185]], "relaxed_in": "r²SCAN", "starting_structure": "a calculated one from the Alexandria database"}, "ground_state": {"method": "r²SCAN", "program": "our DFT code", "energy_above_hull_meV_per_atom": 44, "magnetic_order": "ferromagnetic", "kind_of_order_is_decided_in_this_method": false}, "notes_on_the_results": {"notes": ["The remaining notes are on the crystal's structure and ground state.", "The magnetic order is undecided, since the lowest states are too close to rank with confidence.", "The ground state's Fermi level lies about 0.4 eV above a gap of about 0.6 eV, with 1 electron between them for every 12 atoms."]}, "run_times": {"this_property": ["Our DFT code, r²SCAN single point with Bader charges (12 atoms, 8×8×8 k-mesh, spin-polarised): 67 s on 16 vCPUs (Intel Xeon)."]}}